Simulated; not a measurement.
{"property": "core-level binding energies and their shifts (XPS)", "surface": "bare α-Al₂O₃(0001)", "species": "Cl2 (chlorine), after a reaction on the surface. It is split into Cl (bonded to the surface's O) and Cl (bonded to the surface's Al). Within the adsorbate 1 Cl–Cl bond opened. Within the slab 3 Al–O bonds formed.", "series": ["Core levels of the products of the adsorption of the halogens on bare α-Al₂O₃(0001), changing the halogen", "Core levels of the products of the adsorption of chlorinating gases on bare α-Al₂O₃(0001), changing the gas", "Core levels of the products of the adsorption of Cl2 on bare oxides, changing the oxide", "Core levels of the products of the adsorption of Cl2 on α-Al₂O₃(0001), changing how the surface is ended"], "slab": "The slab was cut from the bulk crystal, with 4 Al–O₃–Al layers, of which the lowest is held. Its back is bare and relaxed. Here its cell has 56 Al, 84 O and 2 Cl in all, on 1.37 nm², which makes 0.73 of the added species per nm².", "definition": "A binding energy is the energy that takes one electron out of that atom's core shell, with the other electrons relaxed and the nuclei held, as in the main line of an X-ray photoelectron spectrum (XPS). It counts from the clean face's vacuum level, with the substrate's own lines held where they are on the clean face, as spectra are aligned in practice. A measured spectrum counts from the sample's Fermi level, and so lies several eV lower, so it's the distances between the lines here, the substrate's included, that compare with one. A shift is this line less the other, so that a positive one is a higher binding energy. Its initial-state part is the change in the depth of the shell's Kohn–Sham level without a hole, and its final-state part is the rest, which is negative where the hole is better screened. Satellites, multiplets and vibrations are left out.", "method": "Plane-wave PAW DFT in VASP 6.6.1, in r²SCAN, HSE06 and PBEsol, all on that one structure, with a cutoff of 450 eV, real-space projectors, Gaussian smearing of 0.05 eV, the Γ point, and the Coulomb kernel cut off across the vacuum. The PAW files are Al_GW, O and Cl_GW. Each energy is the difference of two self-consistent total energies, with and without the hole (ΔSCF). The hole is spherical and has no spin, and the rest of the core is frozen. The runs have no spin. The electron leaves the slab. Our own classical correction turns the thin slab, with a hole in every cell, into a thick solid with one hole. It treats the hole as a charge in a layered dielectric (after Komsa and Pasquarello, Phys. Rev. Lett. 110, 095505, 2013), whose permittivity is the slab's own answer to a field in r²SCAN. With a hole the bands' fillings are held, with few or no empty bands, so VASP's warnings of too few bands and of their order are expected. The energy is minimised until a step gains under 3 meV, or for at most 16 steps (twice, if those still gain over 30), in PBEsol from the ground state's orbitals, and then in each other functional from the last one's. That aims at the state which grows out of the ground state, though where the hole pulls an empty level down, electrons can drift into it. Charges are Bader's, from critic2, and count the hole's own. They're only a rough guide to a shift, since a hole makes its atom's basin swell, and the border between two atoms of one element moves easily. So a species' gain of Bader electrons overstates what the hole draws from the slab, most of all where its atom is bonded to the surface. A bond here is a distance within about 0.4 Å of the sum of two covalent radii.", "scale": "The calculation gives only differences, so each functional is made to match one measured line of each element, which no shift depends on: Cl 2p3/2 at 207.39 eV in HCl gas (as given by Beach, 1985); O 1s at 539.9 eV in H2O gas (as given by Ozaki et al., 2016); Al 2p3/2 at 72.7 eV from the Fermi level in aluminium (as given by Preobrajenski et al., 2021), with HSE06 made to match r²SCAN on AlCl3 gas instead. ", "known_errors": "Our lab check was on OH, water and small molecules on oxides, half of them on TiO₂. r²SCAN missed 14 measured shifts between two lines of one element in one sample by 0.30 eV on average, or 11% of their mean size (HSE06 by 0.31 eV and PBEsol by 0.29 eV), and by 1.1 at most, and had the right sign in 14 of the 14 of 0.2 eV or more. It missed 4 distances between lines of unlike elements by 0.34 eV on average, or 0.16% (HSE06 by 0.26 eV and PBEsol by 0.53 eV), and by 0.5 at most. That met our own marks. It had no case like this one, with such a species on this sort of substrate, so these values' errors may be larger. The scale of Al is set in a metallic crystal, and carries over to other materials less well. On such scales r²SCAN's binding energies of gases were off from measurements by -0.1 to +0.1 eV for Sn, -1.2 to -0.3 eV for Ti, -1.1 to -0.3 eV for Cr, +0.3 to +0.4 eV for Fe and +0.2 to +0.9 eV for Co (at most 0.3%), and no other element was tested. A distance between such a line and another element's has that error too, and shifts between like compounds should be surer. On the molecules by which we chose the PAW files, r²SCAN's shifts differed on average from those of all-electron PySCF, whose whole core relaxes, by 0.09 eV for Cl (3%; 7 molecules; 0.03 eV in the final-state part alone), 0.03 eV for O (2%; 8 molecules; 0.05 eV in the final-state part alone) and 0.15 eV for Al (6%; 6 molecules; 0.09 eV in the final-state part alone). In tests on a few insulators and semiconductors, a line moved by 0.03 eV on average and 0.16 at most with the holes twice as far apart, at the same coverage (21 holes, in PBEsol); by 0.03 eV on average and 0.10 at most with a thicker slab (9 holes, in PBEsol); by 0.01 eV on average and 0.08 at most with a finer k-mesh (15 holes, in PBEsol); by 0.03 eV on average and 0.13 at most with a cutoff of 600 eV and exact projectors (9 holes, in r²SCAN). Between our thin slabs of one compound, the distance of the substrate's own lines from each other varies by up to about 0.4 eV (0.7 in SrTiO₃). No shift of a surface species from a free molecule was checked against measurements, and such a one also has the error of the face's vacuum level. The lines are for this coverage, and include the field of the species in the other cells. In three PBEsol tests outside metals, a quarter of the coverage moved a line by 0.14 to 0.37 eV, or 14 to 27% of the species' change to the vacuum level. A line also depends on its structure: bonds 0.02 Å shorter moved one molecule's Hf 4f by 0.22 eV.", "substrate": {"about": "Its own lines are of a hole on one atom near the clean slab's middle, which is only 3 Å under its outermost atoms, moved by their initial-state shifts to the mean of that element's atoms there.", "binding_energy_eV": {"Al 2p3/2": {"r²SCAN": 78.69, "HSE06": 78.57, "PBEsol": 78.47}, "O 1s": {"r²SCAN": 535.34, "HSE06": 535.24, "PBEsol": 535.46}}, "electronic_permittivity_in_the_slab's_middle_in_r²SCAN": 3.2, "change_of_the_vacuum_level_from_the_clean_face's_in_r²SCAN_eV": 0.94}, "lines": [{"line": "Cl 2p3/2", "atom": "Cl1", "which_is": "Cl, bonded to O of the surface", "atoms_like_it_with_itself": 1, "bond_lengths_ang": {"surface O": [1.69]}, "height_over_the_clean_face's_outermost_heavy_atom_ang": 1.6, "doubt": "Its energy was slow to settle, probably as electrons drifted into a level that the hole pulls down. So every functional's value may include some or all of that transfer, and a measured line may be split, or lie higher. ", "binding_energy_eV": {"r²SCAN": 205.3, "HSE06": 205.78, "PBEsol": 205.13}, "shifts": [{"from": "free Cl2's Cl bonded to Cl", "eV": {"r²SCAN": -2.62, "HSE06": -2.12, "PBEsol": -2.78}, "initial-state_part_in_r²SCAN_eV": -0.45, "final-state_part_in_r²SCAN_eV": -2.17}], "in_r²SCAN": {"bader_charge_without_and_with_the_hole_e": [0.28, 0.54], "species'_gain_of_bader_electrons_with_the_hole": 0.62, "correction_for_the_hole's_images_already_included_eV": 2.2}}, {"line": "Cl 2p3/2", "atom": "Cl2", "which_is": "Cl, bonded to Al of the surface", "atoms_like_it_with_itself": 1, "bond_lengths_ang": {"surface Al": [2.13]}, "height_over_the_clean_face's_outermost_heavy_atom_ang": 2.6, "binding_energy_eV": {"r²SCAN": 202.78, "HSE06": 202.76, "PBEsol": 202.86}, "shifts": [{"from": "free Cl2's Cl bonded to Cl", "eV": {"r²SCAN": -5.14, "HSE06": -5.13, "PBEsol": -5.05}, "initial-state_part_in_r²SCAN_eV": -4.02, "final-state_part_in_r²SCAN_eV": -1.12}], "in_r²SCAN": {"bader_charge_without_and_with_the_hole_e": [-0.84, 0.03], "species'_gain_of_bader_electrons_with_the_hole": 0.15, "correction_for_the_hole's_images_already_included_eV": 2.52}}, {"line": "O 1s", "atom": "O3", "which_is": "surface O bonded to 3 Al, and to Cl of the species", "atoms_like_it_with_itself": 1, "bond_lengths_ang": {"Al": [1.85, 1.91, 2.11], "species Cl": [1.69]}, "height_over_the_clean_face's_outermost_heavy_atom_ang": -0.1, "doubt": "Its energy was slow to settle, probably as electrons drifted into a level that the hole pulls down. So every functional's value may include some or all of that transfer, and a measured line may be split, or lie higher. ", "binding_energy_eV": {"r²SCAN": 538.14, "HSE06": 538.3, "PBEsol": 538.22}, "shifts": [{"from": "the substrate's own line", "eV": {"r²SCAN": 2.8, "HSE06": 3.06, "PBEsol": 2.75}, "initial-state_part_in_r²SCAN_eV": 3.0, "final-state_part_in_r²SCAN_eV": -0.2}], "in_r²SCAN": {"bader_charge_without_and_with_the_hole_e": [-1.17, -0.74], "correction_for_the_hole's_images_already_included_eV": 2.2}}, {"line": "Al 2p3/2", "atom": "Al4", "which_is": "surface Al bonded to 3 O, and to Cl of the species", "atoms_like_it_with_itself": 1, "bond_lengths_ang": {"O": [1.76, 1.76, 1.77], "species Cl": [2.13]}, "height_over_the_clean_face's_outermost_heavy_atom_ang": 0.5, "binding_energy_eV": {"r²SCAN": 77.77, "HSE06": 77.71, "PBEsol": 77.68}, "shifts": [{"from": "the substrate's own line", "eV": {"r²SCAN": -0.92, "HSE06": -0.87, "PBEsol": -0.79}, "initial-state_part_in_r²SCAN_eV": -1.26, "final-state_part_in_r²SCAN_eV": 0.34}], "in_r²SCAN": {"bader_charge_without_and_with_the_hole_e": [2.47, 2.9], "correction_for_the_hole's_images_already_included_eV": 2.29}}, {"line": "O 1s", "atom": "O5", "which_is": "surface O bonded to 5 Al", "atoms_like_it_with_itself": 3, "bond_lengths_ang": {"Al": [1.87, 1.9, 2.03, 2.15, 2.16]}, "height_over_the_clean_face's_outermost_heavy_atom_ang": -2.2, "binding_energy_eV": {"r²SCAN": 535.78, "HSE06": 535.67, "PBEsol": 535.89}, "shifts": [{"from": "the substrate's own line", "eV": {"r²SCAN": 0.44, "HSE06": 0.44, "PBEsol": 0.43}, "initial-state_part_in_r²SCAN_eV": 0.51, "final-state_part_in_r²SCAN_eV": -0.07}], "in_r²SCAN": {"bader_charge_without_and_with_the_hole_e": [-1.69, -0.99], "range_of_the_like_atoms'_initial-state_shifts_from_this_one_eV": [-0.02, 0.22], "correction_for_the_hole's_images_already_included_eV": 2.05}}, {"line": "Al 2p3/2", "atom": "Al6", "which_is": "surface Al bonded to 6 O", "atoms_like_it_with_itself": 1, "bond_lengths_ang": {"O": [1.72, 1.73, 1.85, 2.04, 2.13, 2.15]}, "height_over_the_clean_face's_outermost_heavy_atom_ang": -0.7, "binding_energy_eV": {"r²SCAN": 78.75, "HSE06": 78.66, "PBEsol": 78.54}, "shifts": [{"from": "the substrate's own line", "eV": {"r²SCAN": 0.06, "HSE06": 0.08, "PBEsol": 0.07}, "initial-state_part_in_r²SCAN_eV": -0.08, "final-state_part_in_r²SCAN_eV": 0.14}], "in_r²SCAN": {"bader_charge_without_and_with_the_hole_e": [2.49, 2.93], "correction_for_the_hole's_images_already_included_eV": 2.11}}], "agreement_of_the_functionals": {"shifts_whose_sign_they_agree_on": 5, "shifts_whose_sign_they_disagree_on": 0, "other_shifts_within_0.1_eV_of_zero_in_one_or_more": 1, "their_mean_span": "0.20 eV, or 10% of the shifts' mean size"}, "clean_face's_top_atoms'_binding_energies_in_r²SCAN_eV": ["Al bonded to 3 O, 0.0 Å deep: 79.04", "O bonded to 3 Al, 0.1 Å deep: 535.48", "Al bonded to 6 O, 1.0 Å deep: 78.19", "Al bonded to 6 O, 1.3 Å deep: 78.65"], "structure": {"about": "In Å, with z along the outward normal. The atoms with lines are numbered, and the rest of the species and the slab's nearest atoms follow.", "cell_ang": [[12.576, 0.0, 0.0], [-6.288, 10.891, 0.0], [0.0, 0.0, 20.0]], "atoms": ["Cl1 0.00 0.00 0.00", "Cl2 -0.70 -3.93 1.03", "O3 -0.09 0.17 -1.68", "Al4 -0.71 -3.96 -1.10", "O5 -1.35 -0.80 -3.79", "Al6 -1.72 0.75 -2.34", "O -2.90 -0.37 -1.78", "O -1.89 2.37 -1.77", "O 0.80 -4.53 -1.80", "O -1.96 -4.98 -1.80", "O -0.94 -2.36 -1.81", "Al -1.60 0.69 -4.89", "Al 0.20 -1.50 -2.95", "Al 1.15 1.28 -2.63", "Al -2.49 -1.93 -2.55", "O -3.03 1.26 -3.82", "O -0.39 1.62 -3.75", "Al -2.55 -1.93 -5.19", "O -3.91 -1.42 -3.91", "O 1.36 -0.22 -3.87", "O -2.23 -3.30 -3.92", "O 1.58 -1.90 -1.78", "Al -3.43 2.83 -2.56", "O -2.71 -0.29 -6.08", "O 0.72 2.76 -1.74", "Al -4.33 0.14 -2.85", "O -0.20 0.23 -6.08", "O 2.61 0.80 -1.74", "Al -0.73 3.34 -2.82", "O -1.01 -2.49 -6.08"]}, "run_times": ["the ground state of a slab in VASP, in PBEsol and then r²SCAN and then HSE06, with its answer to a field (142 atoms): 1,513 s on 16 vCPUs (AMD EPYC).", "a core hole of a slab in VASP, in PBEsol and then r²SCAN and then HSE06, 6 runs (142 atoms): 691 to 1,671 s each on 16 vCPUs (AMD EPYC)."]}